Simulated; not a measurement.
{"formula": "Sc8Cu2Ag", "space_group": "C2/m", "property": "electric field gradients and quadrupole couplings", "method": {"name": "r²SCAN", "program": "dft", "known_error": "In our tests on 74 crystals, none a known magnet or with a U, 83 quadrupole couplings lay typically 10% from the measured ones, but small ones can be far off, and in four salts with nearly degenerate d orbitals Fe's Mössbauer splittings were mostly 1.6 to 3 times too large."}, "notes": ["The gradients are for atoms at rest. Vzz is the tensor's principal value of largest size. A coupling is the size of eQVzz/h, for the isotope's tabulated quadrupole moment Q (Stone, IAEA, INDC(NDS)-0833, 2021). A site's number counts its element's sites in the structure's order.", "The gradients are those of the magnetic state, whose order, uneven filling of the orbitals or slight distortion can give a site a gradient or an asymmetry that the structure's symmetry forbids. Where it makes a site's atoms differ, the largest is given. An NQR line leaves out the hyperfine field of that order, which would split it."], "caution": "Some of these results are doubtful; see the notes after them.", "structure": {"cell": {"a": 17.602, "b": 3.297, "c": 8.253, "beta": 102.67}, "sites": [["Sc", "4i", 0.1202, 0, 0.4795], ["Sc", "4i", 0.1941, 0, 0.8548], ["Sc", "4i", 0.3686, 0, 0.8488], ["Sc", "4i", 0.4667, 0, 0.2749], ["Cu", "4i", 0.2549, 0, 0.3745], ["Ag", "2a", 0, 0, 0]], "relaxed_in": "r²SCAN", "starting_structure": "a calculated one from the Alexandria database"}, "values": {"sites": {"Sc1": {"Vzz_1e21_V_per_m2": -1.41, "asymmetry": 0.57, "isotope": "45Sc", "quadrupole_coupling_size_MHz": 7.49, "highest_NQR_line_MHz": 1.55}, "Sc2": {"Vzz_1e21_V_per_m2": 1.81, "asymmetry": 0.46, "isotope": "45Sc", "quadrupole_coupling_size_MHz": 9.62, "highest_NQR_line_MHz": 2.02}, "Sc3": {"Vzz_1e21_V_per_m2": 0.55, "asymmetry": 0.7, "isotope": "45Sc", "quadrupole_coupling_size_MHz": 2.92, "highest_NQR_line_MHz": 0.594}, "Sc4": {"Vzz_1e21_V_per_m2": -0.76, "asymmetry": 0.41, "isotope": "45Sc", "quadrupole_coupling_size_MHz": 4.04, "highest_NQR_line_MHz": 0.851}, "Cu": {"Vzz_1e21_V_per_m2": -2.59, "asymmetry": 0.87, "Vzz_axis": "at 47° to its shortest bond (to Cu)", "isotope": "63Cu", "quadrupole_coupling_size_MHz": 13.8, "highest_NQR_line_MHz": 7.72}, "Ag": {"Vzz_1e21_V_per_m2": -2.26, "asymmetry": 0.84}}}, "ground_state": {"method": "r²SCAN", "program": "dft", "energy_above_hull_meV_per_atom": 96, "magnetic_order": "antiferromagnetic", "kind_of_order_is_decided_in_this_method": false}, "notes_on_the_results": {"notes": ["By Löwdin's projections, Cu's d orbitals hold 9.71 electrons, and dxy + dx²−y² − (dxz + dyz)/2 − dz² is −0.02, with z along the axis of Vzz. These counts move charge from anions to cations, so they compare only between sites with like neighbours, and to about 0.03 electron. A positive imbalance makes Vzz more positive, but uneven p orbitals, which aren't counted, often outweigh it.", "At Sc1, Sc2, Sc3, Sc4 and Ag, a coarser mesh of k-points may change the gradient by up to a quarter, or by 0.04 × 10²¹ V/m² where it is small.", "Where the asymmetry is near 1, Vzz's sign and axis say little.", "The remaining notes are on the crystal's structure and ground state.", "The magnetic order is undecided, since the lowest states are too close to rank with confidence. DFT often gives a metal weak moments that the real one lacks, so this one's may not be real."]}, "run_times": {"this_property": ["r²SCAN single point with electric field gradients, 2 runs (11 atoms, spin-polarised): 2.4 min (400 k-points) and 5.7 min (900 k-points) on 16 vCPUs (AMD EPYC).", "r²SCAN single point (11 atoms, 400 k-points, spin-polarised): 2.6 min on 16 vCPUs (AMD EPYC).", "Together these used 2.9 vCPU-hours."]}}